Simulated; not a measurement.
{"formula": "TlMn2Br6", "space_group": "P-31m", "property": "relaxed structure and formation energy", "method": {"name": "r²SCAN+U+rVV10 (U = 1.7 eV on Mn)", "program": "our DFT code", "known_error": "On oxides and halides with a U in our tests, it missed measured formation enthalpies by 0.03 eV per atom and volumes by 2% on average. Its competing phases and elements may have used any of our builds. Put on one zero, their energies agreed within 0.13 meV per atom in nine of ten, but about one magnetic run in fifty ended in another state."}, "notes": ["A learned potential took the relaxation's first steps, and DFT finished it. No distortion of lower symmetry was looked for, except any that an order of spins or orbitals brings, so the crystal may be unstable against one.", "The values with spin–orbit coupling rest on a further run, with no atom moved and the spins started along c. All the others leave it out. In our tests on six compounds, our DFT code and VASP differed by 0.01 eV per atom on average in the coupling's effect on the formation energy.", "The hull is built from a list of measured and predicted phases of these elements, in the same method. Most of those were relaxed by a learned potential and then loosely by DFT, which in a few left the potential's cell as it was.", "The energies of the metals with a U, and of O₂, F₂ and Cl₂, each have a shift that is fitted to measured formation enthalpies.", "A label such as Tl1 counts that element's sites, in the structure's order.", "The formation energy is relative to hcp Tl, Mn's fitted energy and solid Br₂.", "Our list of phases has no other structure of this formula, so none was compared.", "Its gap is called direct or indirect in the zone of the magnetic cell, which is twice as large as the crystal's primitive cell and folds its bands.", "In our tests on five chlorides and bromides, the gap in r²SCAN with a U was up to 1.5 eV too narrow.", "r²SCAN+U+rVV10 can choose the wrong magnetic order, or give one to a crystal that really has none."], "caution": "Some of these results are doubtful; see the notes after them.", "structure": {"cell": {"a": 6.855, "c": 13.157}, "sites": [["Tl", "1a", 0, 0, 0], ["Tl", "1b", 0, 0, 0.5], ["Mn", "4h", "1/3", "2/3", 0.2588], ["Br", "6k", 0.3452, 0, 0.3807], ["Br", "6k", 0.3681, 0, 0.8493]], "relaxed_in": "r²SCAN+U+rVV10 (U = 1.7 eV on Mn)", "before_relaxation": {"source": "a calculated one from the Alexandria database", "space_group": "P-31m", "cell": {"a": 6.83, "c": 7.283}, "sites": [["Tl", "1a", 0, 0, 0], ["Mn", "2d", "1/3", "2/3", 0.5], ["Br", "6k", 0.3759, 0, 0.2932]]}}, "values": {"formation_energy_eV_per_atom": -1.025, "energy_above_hull_meV_per_atom": 55, "band_gap_eV": 0.26, "gap_is_direct": false, "least_direct_gap_eV": 0.5, "density_g_per_cm3": 4.92, "volume_Å3_per_atom": 29.75, "magnetic_order": "antiferromagnetic", "kind_of_order_is_decided_in_this_method": true, "net_moment_μB_per_formula_unit": 0.0, "formation_energy_with_spin_orbit_eV_per_atom": -1.007, "band_gap_with_spin_orbit_eV": 0.26, "dimensions_of_bonding": 3, "is_polar": false, "nearest_neighbours_Å": {"Mn–Br": 2.6, "Tl–Br": 2.84}, "neighbours": {"Tl1": "6 Br at 3.21 Å [TlBr₆ octahedron, angles 86 to 94°]", "Tl2": "6 Br at 2.84 Å [TlBr₆ octahedron]", "Mn": "6 Br (3 at 2.60 and 3 at 2.76 Å) [MnBr₆ octahedron, angles 85 to 93°]", "Br1": "2 Mn at 2.76 Å and 1 Tl at 2.84 Å", "Br2": "2 Mn at 2.60 Å (99° apart) and 1 Tl at 3.21 Å"}, "shortest_distances_of_other_pairs_Å": {"Mn–Mn": 3.96}, "lowest_mixture_of_other_formulas": [{"formula": "MnBr2", "space_group": "P-3m1", "share_of_atoms": 0.5, "formation_energy_eV_per_atom": -1.259, "structure_is_from": "the Materials Project"}, {"formula": "TlMnBr3", "space_group": "Pnma", "share_of_atoms": 0.278, "formation_energy_eV_per_atom": -1.159, "structure_is_by_analogy": true}, {"formula": "TlBr3", "space_group": "C2/m", "share_of_atoms": 0.222, "formation_energy_eV_per_atom": -0.577, "structure_is_by_analogy": true}], "energy_above_that_mixture_meV_per_atom": 55}, "notes_on_the_results": {"notes": ["The crystal's relaxation began in space group P-31m with 9 atoms in the primitive cell, and didn't keep that symmetry.", "Through its 6 Br, each Tl shares corners with 12 Mn. Through its 6 Br, Mn shares edges with 3 Mn, and corners with 6 Tl.", "Against the structure on which the magnetic orders were first compared, the lowest one's relaxation strains the crystal by up to 1.6% and shifts atoms by up to 0.24 Å.", "Occupations of the d shells' natural orbitals, out of 1 for each spin, with U = 1.7 eV on Mn: Mn, majority 1.00 × 3, 0.99 × 2 and minority 0.10 × 2, 0.03 × 2, 0.02.", "The electrons with a U may settle in several states, and this is the lowest that a search found in this cell.", "Spin–orbit coupling changes the gap by at most a third, and on average narrows the direct gaps by under a third of the least one, so the bands are taken not to be inverted by it. Its band edges weren't searched for again with spin–orbit coupling, so its gap with that may be too wide."]}, "run_times": {"relaxation_and_ground_state": ["The learned potential PET-OMat, first guess at the structure, which DFT may not use (9 atoms): 11 s on 4 vCPUs (AMD EPYC).", "Our DFT code, r²SCAN+U+rVV10 single point, 9 runs (9 atoms, spin-polarised): from 18 s to 28 s (both of those: 5×5×5 k-mesh, light settings) on 4 vCPUs (Intel Xeon), summing to 3.4 min.", "Our DFT code, r²SCAN+U+rVV10 single point, 18 runs (spin-polarised): from 6 s (9 atoms, 200 k-points, light settings) to 57 s (18 atoms, 256 k-points) on 16 vCPUs (Intel Xeon), summing to 5.5 min.", "Our DFT code, r²SCAN+U+rVV10 search for the lowest filling of the orbitals (9 atoms, 12 k-points, spin-polarised, light settings): 22 s on 4 vCPUs (Intel Xeon).", "Our DFT code, r²SCAN+U+rVV10 search for the lowest filling of the orbitals (36 atoms, 9 k-points, spin-polarised, light settings): 19 s on 16 vCPUs (Intel Xeon).", "Our DFT code, r²SCAN+U+rVV10 relaxation, 5 runs (spin-polarised): from 9 s (9 atoms, 150 k-points, 2 steps) to 94 s (36 atoms, 48 k-points, 10 steps) on 16 vCPUs, summing to 4.3 min.", "Our DFT code, r²SCAN+U+rVV10 single point with band energies, 3 runs (36 atoms, spin-polarised): from 19 s (16 k-points, bands at 9 k-points) to 78 s (128 k-points, bands at 20 k-points) on 16 vCPUs, summing to 2.8 min.", "Our DFT code, r²SCAN+U+rVV10+SOC single point with band energies (36 atoms, 16 k-points, bands at 9 k-points): 2.1 min on 16 vCPUs (Intel Xeon).", "Together these used 4.3 vCPU-hours."]}}